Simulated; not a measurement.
{"formula": "SrLaSe2F", "space_group": "P4/nmm", "property": "spin–orbit splittings at the band edges", "method": {"name": "r²SCAN with spin–orbit coupling", "program": "dft", "known_error": "In our tests on 11 semiconductors with no atom heavier than tellurium, r²SCAN's split-off energies were typically 5% under the measured ones (in Carrier and Wei, arXiv:cond-mat/0403409), while its gaps are usually too narrow, and its spin splittings have had only one test against measurement (Sakano et al., arXiv:1205.3005)."}, "notes": ["The bands, and so the gap, were made self-consistent with spin–orbit coupling, with no atom moved.", "The crystal has an inversion, which with time reversal keeps every level twofold, so no band's spins are split.", "Coordinates of k are in the reciprocal axes of the conventional cell."], "caution": "The crystal's structure or ground state is in some doubt; see the notes after the results.", "values": {"r²SCAN_gap_without_the_coupling_eV": 0.43, "r²SCAN_gap_with_the_coupling_eV": 0.31, "valence_top_at": "near k = (0, 0, 0.33)", "conduction_bottom_at": "near k = (0, 0, 0.33)", "valence_spin_splitting_meV": 0, "valence_spin_splitting_coefficient_α_eV_Å": 0, "conduction_spin_splitting_meV": 0, "conduction_spin_splitting_coefficient_α_eV_Å": 0}, "structure": {"origin_choice": 2, "cell": {"a": 4.239, "c": 14.615}, "sites": [["Sr", "2c", 0.25, 0.25, 0.0904], ["La", "2c", 0.25, 0.25, 0.6293], ["Se", "2c", 0.25, 0.25, 0.4068], ["Se", "2c", 0.25, 0.25, 0.8158], ["F", "2a", 0.75, 0.25, 0]], "relaxed_in": "r²SCAN+rVV10", "starting_structure": "a calculated one from the Alexandria database"}, "ground_state": {"method": "r²SCAN+rVV10", "program": "dft", "energy_above_hull_meV_per_atom": 133, "magnetic_order": "none"}, "notes_on_the_results": {"notes": ["Without the coupling, neither edge is a threefold level that lies clear of the other bands, so no split-off energy is given.", "The remaining notes are on the crystal's structure and ground state.", "In r²SCAN+rVV10, a gap as narrow as this crystal's is often half the real one, or less."]}, "run_times": {"this_property": ["r²SCAN single point, 2 runs (10 atoms): 9 s (32 k-points) and 16 s (243 k-points) on 4 vCPUs (AMD EPYC).", "r²SCAN single point with band energies (10 atoms, 128 k-points, bands at 79 k-points): 10 s on 16 vCPUs (AMD EPYC).", "r²SCAN single point with band energies (10 atoms, 128 k-points, bands at 13 k-points): 17 s on 4 vCPUs (AMD EPYC).", "r²SCAN+SOC single point with band energies (10 atoms, 64 k-points, with a search for the band edges over many further k-points): 11 s on 16 vCPUs (AMD EPYC).", "Together these used 8.4 vCPU-minutes."]}}